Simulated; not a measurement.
{"formula": "Zn2MoO4(TeO3)", "space_group": "P2_1", "property": "a calculation that gave no result", "of": "the paramagnet's gap, local moments and mass enhancement, from its d electrons' repulsion", "method": {"name": "DFT+DMFT, starting from the crystal as relaxed in r²SCAN", "program": "Quantum ESPRESSO 7.5", "settings": {"double_counting": "following", "bands": "pbesol", "kelvin": 600, "anion_u": true}, "in_general": "Dynamical mean-field theory solves open d shells' density–density repulsion by quantum Monte Carlo, without magnetic order, spin–orbit coupling or correlations between atoms. It starts from DFT, with a fixed U lowering anions' p levels. U is from linear response (±0.5 eV), and J 70% of the atom's. Gaps are mostly within 1 eV of measurement (Fe₂O₃'s is nearly doubled), γ within about threefold. Some Mott insulators stay metallic. This calculation starts from PBEsol's bands. In our tests its gaps on r²SCAN's and PBEsol's bands differed by up to about 0.8 eV, either way. On r²SCAN's its γ was lower in 9 of 10 metals, typically by 15%, and so further below measurement in 8. On r²SCAN's bands over a third of the high-spin oxides of Mn, Fe and Co didn't settle, and so got no values. On PBEsol's, the fluoride MnF₂'s gap is 2 to 4 eV too narrow. Quantum ESPRESSO gives the bands and U. TRIQS gives the orbitals and lattice sums, and w2dynamics the Monte Carlo, which TRIQS repeats. Our own scripts run the loop, fit the self-energy, and derive gaps, masses and γ."}, "notes": ["Its times may leave out other runs that it had begun."], "structure": {"cell": {"a": 5.163, "b": 8.43, "c": 7.267, "beta": 99.53}, "sites": [["Zn", "2a", 0.0233, 0, 0.2616], ["Zn", "2a", 0.4476, 0.176, 0.9859], ["Mo", "2a", 0.4227, 0.67, 0.4832], ["Te", "2a", 0.0141, 0.8886, 0.8574], ["O", "2a", 0.1882, 0.346, 0.954], ["O", "2a", 0.2057, 0.6972, 0.8689], ["O", "2a", 0.2212, 0.5204, 0.5522], ["O", "2a", 0.2454, 0.8484, 0.4473], ["O", "2a", 0.2522, 0.9891, 0.0487], ["O", "2a", 0.2872, 0.1935, 0.3453], ["O", "2a", 0.4966, 0.1096, 0.7337]], "relaxed_in": "r²SCAN", "starting_structure": "a measured one from the Crystallography Open Database"}, "notes_on_the_results": {"notes": ["In PBEsol without spin, the d shell of Mo has under 0.25 states in the nearest 1.5 eV of the filled bands or of the empty ones. That is this method's cut-off, so it finds no open shell to correlate."]}, "run_times": {"this_calculation": ["Quantum ESPRESSO, PBEsol ground state with its orbital projections (22 atoms): 55 s on 16 vCPUs (AMD EPYC)."]}}